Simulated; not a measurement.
{"formula": "K2PdBr4F2", "space_group": "C2/m", "property": "band gap", "method": {"name": "HSE06, without phonons or spin–orbit coupling, but for the values that name the coupling", "program": "dft", "known_error": "We have no test on such crystals, and in our tests on nine compounds of Pd, Pt or Ir without moments, none an oxide, fluoride or chloride, HSE06 missed the measured gap by 0.3 eV on average, either way."}, "notes": ["Coordinates of k are in the reciprocal axes of the conventional cell."], "structure": {"cell": {"a": 11.47, "b": 7.066, "c": 7.037, "beta": 127.31}, "sites": [["K", "4i", 0.2504, 0, 0.8117], ["Pd", "2a", 0, 0, 0], ["Br", "8j", 0.036, 0.2464, 0.2799], ["F", "4i", 0.208, 0, 0.1438]], "relaxed_in": "r²SCAN+rVV10", "starting_structure": "a calculated one, made by putting other elements into a structure from the Materials Project or the Crystallography Open Database and relaxing it with the learned potential PET-OMat"}, "values": {"band_gap_eV": 1.36, "gap_type": "indirect", "valence_top_at": "Γ", "conduction_bottom_at": "zone-boundary point k = (0.5, 0.5, −0.5)", "least_direct_gap_eV": 2.07, "least_direct_gap_at": "zone-boundary point k = (0.5, 0.5, −0.5)", "band_gap_with_spin_orbit_eV": 1.37}, "ground_state": {"method": "r²SCAN+rVV10", "program": "dft", "energy_above_hull_meV_per_atom": 49, "band_gap_eV": 0.67, "magnetic_order": "none"}, "notes_on_the_results": {"notes": ["The gap with spin–orbit coupling is HSE06's, plus the 0.01 eV that the coupling adds to the gap in r²SCAN on this structure."]}, "run_times": {"this_property": ["HSE06 single point (9 atoms, 4×4×4 k-mesh): 21 s on 16 vCPUs (Intel Xeon).", "r²SCAN single point, 2 runs (9 atoms): 9 s (48 k-points) and 19 s (192 k-points) on 4 vCPUs (Intel Xeon).", "r²SCAN single point with band energies (9 atoms, 105 k-points, bands at 150 k-points): 5 s on 16 vCPUs (AMD EPYC).", "r²SCAN single point with band energies (9 atoms, 105 k-points, bands at 17 k-points): 15 s on 4 vCPUs (Intel Xeon).", "r²SCAN+SOC single point with band energies (9 atoms, 4×4×4 k-mesh, with a search for the band edges over many further k-points): 30 s on 16 vCPUs (Intel Xeon).", "Together these used 18 vCPU-minutes.", "Of these, the runs added for a study of the band edges with spin–orbit coupling (methods run: r²SCAN, r²SCAN+SOC) used 12 vCPU-minutes.", "A calculation may also rest on runs that weren't added for it."]}}